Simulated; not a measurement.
{"formula": "Nb2Co2Al", "space_group": "P4/mbm", "property": "Bader charges", "method": {"name": "r²SCAN, with Bader's analysis of the density", "program": "our DFT code", "known_error": "In our tests on over 100 crystals, our DFT code's and VASP's mean charges of an element differed by 0.01 e in the median, and by about 0.3 e at most, in perchlorates, where our DFT code's match a calculation with all the electrons."}, "notes": ["A Bader charge is not an oxidation state: in a salt it's usually smaller, and in an alloy it also counts how the atoms share the space.", "Our own script averages the atoms' charges, and gives any maximum of the density on a bond between two like atoms of a non-metal or metalloid to those atoms.", "Electrons between the atoms, as in an electride, count as an atom's unless the density has a maximum there.", "The remaining notes are on the crystal's structure and ground state.", "r²SCAN puts the magnetic metals Cr, Fe and Co too low in energy beside many of their compounds, so one that has been made can seem unstable, most of all where that element is among its competing phases.", "r²SCAN can give a metal moments that are too large, or that the real one lacks, and can choose the wrong order."], "structure": {"cell": {"a": 6.853, "c": 3.089}, "sites": [["Nb", "4g", 0.1713, 0.6713, 0], ["Co", "4h", 0.3706, 0.8706, 0.5], ["Al", "2b", 0, 0, 0.5]], "relaxed_in": "r²SCAN", "starting_structure": "a calculated one from the Alexandria database"}, "values": {"mean_charges_e": {"Nb": 1.0, "Co": -1.33, "Al": 0.68}, "mean_basin_volumes_Å3": {"Nb": 14.2, "Co": 15.8, "Al": 12.5}}, "ground_state": {"method": "r²SCAN", "program": "our DFT code", "energy_above_hull_meV_per_atom": 154, "magnetic_order": "antiferromagnetic"}, "run_times": {"this_property": ["Our DFT code, r²SCAN single point with Bader charges (10 atoms, 550 k-points, spin-polarised): 63 s on 16 vCPUs (Intel Xeon)."]}}